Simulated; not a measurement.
{"film": "amorphous In–Ga–Zn oxide (In:Ga:Zn = 1:3:6)", "defect": "an oxygen vacancy", "method": "Plane-wave PAW DFT in VASP 6.6.1, with the potentials In_d, Ga_d_GW, Zn, O and H, at 450 eV, in a periodic amorphous cell of about 72 metal atoms, made self-consistent at the one k-point (¼, ¼, ¼). Each run begins with a rough one in PBEsol, which in a charged cell gives a BRMIX warning, as it starts from neutral atoms. Every run is a single point at a structure that r²SCAN relaxed in our DFT code, in a cell that a learned potential had quenched. A defect's structure is a minimum from a search about one site. It needn't be the lowest there, nor its charge the stable one. The cell has one defect for about 100 O, and a uniform background cancels any charge. Its O are matched to the perfect film's by the least movement, which also names any vacant site, and a distance from the defect is from the nearest of that site and its H. The O K edge is the absorption of X-rays by one O's 1s electron, in the dipole approximation, as the mean of three polarisations. The cell is made self-consistent, without spin, with a whole 1s electron or half of one taken from that O and from the cell, in the meta-GGA r²SCAN or LAK. With that density held, the empty levels are found at four special k-points. A line's energy is its level, plus the cost in total energy of the whole hole in the same functional, plus one constant for each method, which puts crystalline ZnO's highest peak at 537.6 eV, the median of seven published spectra, which span 1.1 eV. Lines are Gaussians, 1 eV wide at half height, and there are no vibrations or excitations of a second electron. Everything is for 528 to 548 eV. The edge is where the cross-section first reaches 0.25 Mb, the mean energy is weighted by it, and a peak is a maximum that stands out by 3% of the highest. An initial-state shift is the depth of r²SCAN's 1s level with no hole, less the mean in the perfect cell. For that, the levels of the half of the atoms that lie furthest from the defect are aligned with the perfect cell's. The O is the hydroxyl's, or at a vacancy the one within 4 Å whose level the vacancy changes most, up or down. It's compared with the O at the same site of the perfect film. A film's spectrum would be the mean over all its O. The initial-state shifts aren't corrected for the charged defect's periodic images or background. In, Ga and Zn count as bonded to O within 2.65, 2.35 and 2.5 Å, and to H within 2.45, 2.2 and 2.25, and H to O within 1.3.", "film's_making": "The film is modelled by 8 cubic, periodic and stoichiometric cells of 154 atoms, with no surface and no hydrogen of their own. A learned potential cooled each from a melt, at 10 K/ps from 1,900 to 700 K, at no pressure. r²SCAN relaxed the cells to zero pressure, though a cube keeps a shear stress of about 1 GPa, and aged them: it put a vacancy (neutral, and +2) or a proton at each O, or a hydride beside each metal atom, relaxed, undid that and relaxed again, and kept any form that was over 0.04 eV lower with no O–O or metal–metal bond. A wider search can still find lower ones. A sputtered or ALD film isn't made so, and its structure may differ.", "known_errors": "At three sites in r²SCAN with a whole hole, a 3×3×3 mesh in place of the four k-points changed the cross-section by 1% on average, and moved the edge and peaks by at most 0.1 eV, though a faint peak can come or go. No larger cell was tried, and no second code has repeated a spectrum.", "lab_check": "Six measured peaks of crystalline β-Ga₂O₃, In₂O₃ and Mg(OH)₂ were compared with our nearest ones. On the scale that we had fixed beforehand, from the highest peaks of ZnO and MgO, r²SCAN's with a whole hole were 1.0 eV off on average, or 30% of the peaks' spacing, which misses our bar of 15%. That matched different peaks of MgO, so after seeing the spectra we set the scale here on ZnO alone. On it the miss is 0.5 eV (15%) with a whole hole in either functional, which is no fresh test. Half a hole does as well on the oxides, but gives no separate first peak in the hydroxide. The heights weren't checked, and we found no measured spectrum of a film like these or of a defect.", "series": "O K edges: oxygen vacancies in amorphous In–Ga–Zn oxide (In:Ga:Zn = 1:3:6)", "cell": {"name": "cell 3, site 132", "atoms_with_no_defect": "In7 Ga21 Zn42 O84", "side_Å": 12.53, "film's_density_g/cm³": 5.44}, "charge": "+2", "metals_about_the_vacant_site_in_the_perfect_film": "Ga2Zn", "atoms_within_4_Å_of_the_defect_or_described_below,_by_their_numbers_in_this_cell,_xyz_in_Å": "the vacant site: 0.00 0.00 0.00; O 94: 0.65 1.03 1.32; Ga 10: 1.20 1.31 -0.43; Zn 59: 0.75 -0.95 1.55; O 101: 1.68 0.05 -1.60; O 106: -0.54 -2.45 0.49; Ga 27: -2.11 -1.72 -0.22; O 97: -0.06 2.50 -1.18; O 77: -2.72 -0.26 0.68; O 108: 2.13 -1.93 0.59; Zn 36: 0.96 -2.75 -0.84; O 78: -0.48 -1.02 3.01; O 122: -1.99 -1.55 -2.01; Zn 40: -2.33 -0.27 2.57; Zn 33: -1.96 2.46 -1.56; O 92: 2.57 2.47 0.17; O 116: 0.73 -2.35 -2.72; Zn 29: 3.29 -1.07 -1.41; In 5: 0.98 3.15 1.75; In 6: 1.25 -0.29 -3.59", "about_this_form": ["The film doesn't go back once this defect is undone, so its changes include a lasting rearrangement."], "O": "atom 122", "is": "the most changed O within 4 Å", "neighbours_(and_how_many_O_each_metal_has)": "Ga at 1.80 Å (4 O), Ga at 1.85 Å (4 O), Zn at 2.06 Å (4 O)", "from_the_defect_Å": 3.22, "in_the_perfect_film": "Ga at 1.87 Å (4 O), Ga at 1.91 Å (4 O), Ga at 1.91 Å (4 O)", "moved_from_there_Å": 0.65, "initial-state_shift_in_r²SCAN_eV": -0.12, "of_which_the_change_from_the_perfect_film_eV": -0.76, "absorption_in_the_perfect_film": {"cross-section_in_Mb_at_every_0.5_eV_from_528_eV": {"r²SCAN, whole hole": "0.00 0.00 0.00 0.00 0.00 0.00 0.00 0.00 0.02 0.07 0.18 0.41 0.88 1.32 1.35 1.20 1.08 0.95 0.91 1.01 1.03 0.87 0.71 0.57 0.51 0.51 0.46 0.37 0.33 0.33 0.31 0.27 0.25 0.26 0.31 0.37 0.39 0.43 0.45 0.40 0.35", "r²SCAN, half a hole": "0.00 0.00 0.00 0.00 0.00 0.00 0.00 0.01 0.04 0.09 0.17 0.34 0.64 0.94 1.10 1.17 1.13 1.02 1.02 1.30 1.39 1.28 1.10 0.85 0.74 0.69 0.57 0.49 0.48 0.44 0.38 0.32 0.30 0.34 0.38 0.42 0.46 0.51 0.48 0.42 0.39", "LAK, whole hole": "0.00 0.00 0.00 0.00 0.00 0.00 0.00 0.00 0.02 0.07 0.19 0.45 0.92 1.29 1.32 1.20 1.05 0.89 0.86 0.97 1.00 0.84 0.67 0.53 0.48 0.50 0.45 0.36 0.32 0.32 0.31 0.27 0.25 0.26 0.31 0.36 0.39 0.43 0.45 0.39 0.34"}, "peaks_in_eV_(and_Mb)": {"r²SCAN, whole hole": "534.7 (1.39), 537.8 (1.05), 546.9 (0.45)", "r²SCAN, half a hole": "535.6 (1.18), 537.8 (1.40), 546.6 (0.51)", "LAK, whole hole": "534.7 (1.34), 537.8 (1.01), 546.9 (0.45)"}, "edge_eV": {"r²SCAN, whole hole": 533.21, "r²SCAN, half a hole": 533.28, "LAK, whole hole": 533.16}, "mean_energy_eV": {"r²SCAN, whole hole": 538.75, "r²SCAN, half a hole": 539.16, "LAK, whole hole": 538.73}}, "absorption_with_the_defect": {"cross-section_in_Mb_at_every_0.5_eV_from_528_eV": {"r²SCAN, whole hole": "0.00 0.00 0.00 0.00 0.00 0.00 0.02 0.06 0.14 0.26 0.39 0.61 0.85 0.99 1.05 1.02 1.03 1.06 0.92 0.78 0.74 0.69 0.68 0.65 0.59 0.59 0.60 0.55 0.49 0.45 0.38 0.31 0.29 0.29 0.25 0.23 0.26 0.29 0.30 0.32 0.35", "r²SCAN, half a hole": "0.00 0.00 0.00 0.00 0.00 0.01 0.03 0.08 0.14 0.23 0.35 0.50 0.66 0.80 0.87 0.91 1.05 1.21 1.16 1.06 0.99 0.93 0.89 0.82 0.78 0.83 0.80 0.73 0.69 0.59 0.46 0.41 0.40 0.34 0.30 0.30 0.33 0.32 0.34 0.38 0.38", "LAK, whole hole": "0.00 0.00 0.00 0.00 0.00 0.01 0.03 0.08 0.17 0.28 0.42 0.66 0.89 0.96 0.96 0.95 1.03 1.07 0.88 0.74 0.71 0.67 0.66 0.63 0.58 0.55 0.55 0.51 0.46 0.44 0.38 0.30 0.28 0.28 0.25 0.24 0.26 0.29 0.30 0.31 0.33"}, "peaks_in_eV_(and_Mb)": {"r²SCAN, whole hole": "535.1 (1.05), 536.4 (1.06)", "r²SCAN, half a hole": "536.6 (1.22), 540.6 (0.83)", "LAK, whole hole": "536.3 (1.08)"}, "edge_eV": {"r²SCAN, whole hole": 532.45, "r²SCAN, half a hole": 532.61, "LAK, whole hole": 532.37}, "mean_energy_eV": {"r²SCAN, whole hole": 538.56, "r²SCAN, half a hole": 539.02, "LAK, whole hole": 538.49}}, "change_from_the_perfect_film_eV": {"edge": {"r²SCAN, whole hole": -0.76, "r²SCAN, half a hole": -0.67, "LAK, whole hole": -0.79}, "mean energy": {"r²SCAN, whole hole": -0.19, "r²SCAN, half a hole": -0.14, "LAK, whole hole": -0.24}}, "run_times": ["r²SCAN ground state, with core levels and field gradients, in VASP, 2 runs (153 to 154 atoms): 355 to 570 s each on 16 vCPUs (AMD EPYC, Intel Xeon).", "r²SCAN single point with a core hole, and its absorption at that density, in VASP, 2 runs (153 to 154 atoms): 1,559 to 2,289 s each on 16 vCPUs (AMD EPYC, Intel Xeon).", "r²SCAN single point with half a core hole, and its absorption at that density, in VASP, 2 runs (153 to 154 atoms): 1,600 to 1,808 s each on 16 vCPUs (AMD EPYC, Intel Xeon).", "LAK single point with a core hole, and its absorption at that density, in VASP, 2 runs (153 to 154 atoms): 1,642 to 1,775 s each on 16 vCPUs (AMD EPYC, Intel Xeon).", "LAK ground state, with core levels and field gradients, in VASP, 2 runs (153 to 154 atoms): 636 to 786 s each on 16 vCPUs (AMD EPYC, Intel Xeon)."]}